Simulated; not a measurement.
{"material": "amorphous Al₅₈La₂₉Ta₁₃ oxide", "family": "amorphous high-κ oxides", "design": {"base": "Al", "second": "La", "second_percent": 29, "third": "Ta", "third_percent": 13, "fourth": null, "fourth_percent": 0, "nitrogen": 0}, "nominal_atomic_percent": {"Al": 22.05, "La": 11.03, "O": 61.98, "Ta": 4.94}, "method": "One cell of this glass, which learned potentials quenched from the melt and DFT then relaxed. One cell's values scatter about the glass's. Springs kept the hot anions from pairing. So fast a quench leaves more disorder than a real glass has, and the composition may really crystallise or unmix. VASP then calculated the cells in r²SCAN+rVV10 at one k-point, without spin. A cell counts as relaxed if no force is over 0.15 eV/Å. A learned potential proposes how the ions follow a strain or a field, and directions in which it slides are pinned. That can leave one cell's modulus a fifth too high. The moduli are Voigt's averages, an upper bound. Neighbours are counted within 1.32 times the cation's usual distance to its three nearest anions, and their means are over the cations. The mean bond length averages each kind of bond's median. The formation energy is from the elements' crystals and molecules, whose runs had their own cutoff and k-meshes, with no correction. The electrons' responses are plain r²SCAN's. The spectrum is of independent electrons on a finer mesh, with the empty bands raised by HSE06's shift. Tauc's line is fitted where α is 30,000 to 200,000 per cm, and no gap is given where it ends well below the cells' lowest transitions. The index is at 633 nm, from ε∞ in a finite field, with that spectrum's dispersion.", "check_against_measurements": {"summary": "Against measurements on dense films and bulk glasses of oxides and oxynitrides, this method's mean error, and its root-mean-square error in a change, were: density 1% low and 5% (45 cases); Young's modulus 18% low and 21% (29 cases); index 1% high and 3% (34 cases); dielectric constant κ 3% low and 37% (76 cases); Tauc gap 13% low and 23% (31 cases, and 1 with no value). Over amorphous materials of all sorts, they were 1% high and 2% for 50 bond lengths, and 1% high and 13% for 53 coordination numbers. No formation energy or thermal conductivity was compared.", "properties": {"density": {"bar": "met", "least_change_taken_as_resolved": "12%"}, "Young's modulus": {"bar": "missed, with an error in a change of 21% (23% among films), against a bar of 11% and 64% for predicting no change", "least_change_taken_as_resolved": "26%"}, "refractive index": {"bar": "missed, with an error in a change of 4.1% among films, against a bar of 3.5% and 19% for predicting no change", "least_change_taken_as_resolved": "7%"}, "dielectric constant κ": {"bar": "missed, with an error in a change of 37% (45% among films), against a bar of 15% and 90% for predicting no change", "least_change_taken_as_resolved": "57%"}, "Tauc gap": {"bar": "missed, with an error in a change of 23%, against a bar of 9% and 39% for predicting no change", "least_change_taken_as_resolved": "26%"}, "mean bond length": {"bar": "missed, with an error in a change of 2.7% among films, against a bar of 2% and 22% for predicting no change", "least_change_taken_as_resolved": "4%"}, "mean coordination number": {"bar": "missed, with an error in a change of 13% (15% among films), against a bar of 10% and 69% for predicting no change", "least_change_taken_as_resolved": "17%"}}}, "atoms_in_the_cell": {"Al": 22, "La": 11, "O": 62, "Ta": 5}, "density_g_per_cm3": 5.166, "youngs_modulus_gpa": 104.649, "mean_coordination": 5.5, "mean_bond_length_angstrom": 2.11, "formation_energy_ev_per_atom": -3.365, "static_dielectric_constant": 15.324, "refractive_index": 1.88, "tauc_gap_ev": 5.208, "bulk_modulus_gpa": 87.103, "shear_modulus_gpa": 40.257, "electronic_dielectric_constant": 3.448, "hse06_gap_between_levels_at_gamma_ev": 5.168, "failures": [], "structure_from_the_learned_potential": {"cubic_cell_side_angstrom": 10.908, "positions_angstrom": {"Al": [[4.159, 2.971, 8.754], [8.932, 1.931, 9.212], [6.127, 5.248, 8.302], [0.482, 6.474, 3.084], [3.688, 3.786, 5.417], [8.933, 8.742, 3.446], [1.523, 9.064, 9.731], [0.488, 4.449, 5.416], [5.847, 8.196, 9.111], [8.502, 4.445, 10.63], [6.122, 9.37, 5.348], [2.458, 6.735, 8.812], [0.78, 10.708, 2.9], [0.089, 0.123, 8.029], [6.342, 10.58, 2.901], [1.6, 1.555, 5.537], [4.471, 7.248, 6.278], [8.493, 4.633, 7.62], [7.915, 6.836, 5.363], [8.481, 6.427, 2.207], [10.36, 10.68, 0.176], [7.987, 10.091, 7.978]], "La": [[0.211, 6.597, 0.085], [0.76, 3.146, 2.557], [6.228, 1.96, 6.542], [7.761, 3.627, 3.463], [4.283, 5.19, 0.47], [6.338, 0.954, 10.71], [9.39, 0.295, 5.198], [3.64, 10.768, 8.113], [0.175, 7.439, 6.581], [3.976, 9.093, 1.032], [0.804, 3.566, 8.855]], "O": [[1.294, 2.83, 0.273], [5.064, 9.714, 9.509], [3.561, 7.812, 4.686], [9.956, 7.354, 2.743], [2.406, 9.973, 3.015], [7.673, 5.163, 9.196], [5.996, 7.541, 10.764], [9.292, 3.113, 7.99], [0.518, 1.386, 6.905], [4.027, 3.179, 7.009], [2.961, 6.995, 7.205], [8.815, 6.065, 6.676], [10.159, 4.716, 10.122], [5.509, 6.89, 7.958], [7.579, 9.971, 3.988], [4.962, 4.432, 9.276], [5.052, 10.09, 4.008], [0.53, 0.596, 1.336], [0.814, 7.475, 8.829], [4.314, 0.583, 1.16], [8.175, 2.672, 10.602], [4.603, 6.849, 2.239], [3.067, 4.565, 2.677], [7.923, 5.871, 3.866], [0.184, 9.125, 10.83], [0.646, 1.054, 4.155], [1.425, 9.977, 8.236], [5.271, 1.61, 8.739], [7.671, 8.039, 2.277], [9.075, 8.176, 5.134], [0.421, 4.985, 7.056], [5.656, 3.914, 2.069], [8.636, 10.258, 0.326], [2.463, 10.545, 10.52], [10.399, 0.892, 9.567], [1.058, 5.973, 4.639], [10.127, 10.002, 3.214], [2.907, 7.929, 10.113], [2.71, 1.902, 2.368], [2.301, 5.274, 9.762], [6.981, 10.35, 6.557], [8.822, 7.158, 0.296], [10.167, 3.728, 4.4], [1.357, 9.262, 5.448], [8.232, 4.875, 1.409], [6.272, 9.85, 1.283], [4.694, 2.724, 4.366], [3.035, 0.539, 5.721], [6.817, 4.249, 6.985], [9.656, 10.09, 7.401], [2.739, 2.002, 9.243], [7.77, 0.772, 8.68], [7.884, 1.938, 5.048], [4.12, 2.817, 0.383], [4.13, 5.475, 5.161], [1.957, 7.195, 2.429], [4.491, 9.239, 6.391], [6.279, 7.589, 5.518], [1.935, 3.303, 5.22], [7.533, 8.819, 9.113], [0.206, 5.207, 1.939], [6.348, 1.412, 2.522]], "Ta": [[4.63, 2.394, 2.43], [3.028, 9.675, 4.819], [3.354, 6.28, 3.445], [2.579, 1.463, 0.342], [7.62, 8.572, 0.366]]}}, "structure_relaxed_by_dft": {"cubic_cell_side_angstrom": 10.891, "positions_angstrom": {"Al": [[4.146, 2.966, 8.76], [8.93, 1.914, 9.193], [6.123, 5.236, 8.286], [0.496, 6.486, 3.085], [3.683, 3.775, 5.411], [8.916, 8.729, 3.436], [1.531, 9.045, 9.727], [0.491, 4.449, 5.399], [5.838, 8.177, 9.091], [8.498, 4.428, 10.621], [6.112, 9.36, 5.326], [2.464, 6.713, 8.797], [0.774, 10.69, 2.89], [0.101, 0.112, 8.01], [6.327, 10.575, 2.896], [1.594, 1.561, 5.524], [4.462, 7.233, 6.255], [8.5, 4.627, 7.613], [7.902, 6.845, 5.367], [8.483, 6.415, 2.195], [10.335, 10.661, 0.172], [7.976, 10.065, 7.96]], "La": [[0.213, 6.592, 0.093], [0.726, 3.136, 2.534], [6.214, 1.951, 6.53], [7.709, 3.651, 3.482], [4.29, 5.203, 0.473], [6.348, 0.94, 10.683], [9.375, 0.279, 5.193], [3.637, 10.752, 8.105], [0.164, 7.445, 6.59], [3.957, 9.079, 1.063], [0.802, 3.555, 8.832]], "O": [[1.256, 2.82, 0.262], [5.077, 9.707, 9.491], [3.559, 7.805, 4.674], [9.95, 7.353, 2.745], [2.398, 9.965, 3.0], [7.659, 5.14, 9.191], [5.978, 7.515, 10.741], [9.281, 3.095, 7.974], [0.523, 1.384, 6.898], [3.998, 3.174, 7.015], [2.955, 6.996, 7.192], [8.793, 6.074, 6.68], [10.14, 4.727, 10.083], [5.5, 6.873, 7.94], [7.554, 9.949, 3.981], [4.967, 4.419, 9.268], [5.033, 10.077, 3.991], [0.533, 0.596, 1.324], [0.824, 7.464, 8.828], [4.308, 0.583, 1.176], [8.198, 2.649, 10.602], [4.601, 6.85, 2.235], [3.067, 4.554, 2.67], [7.915, 5.886, 3.868], [0.181, 9.108, 10.82], [0.642, 1.047, 4.146], [1.436, 9.949, 8.227], [5.257, 1.605, 8.736], [7.656, 8.026, 2.277], [9.059, 8.185, 5.13], [0.414, 4.986, 7.04], [5.652, 3.918, 2.043], [8.609, 10.248, 0.308], [2.458, 10.514, 10.517], [10.391, 0.875, 9.546], [1.083, 5.973, 4.632], [10.089, 10.007, 3.18], [2.911, 7.9, 10.113], [2.69, 1.905, 2.358], [2.308, 5.248, 9.74], [6.965, 10.336, 6.545], [8.8, 7.124, 0.323], [10.154, 3.731, 4.381], [1.335, 9.253, 5.424], [8.242, 4.844, 1.424], [6.262, 9.824, 1.287], [4.694, 2.725, 4.359], [3.033, 0.55, 5.711], [6.816, 4.236, 6.971], [9.65, 10.055, 7.39], [2.729, 1.985, 9.238], [7.761, 0.767, 8.652], [7.861, 1.924, 5.032], [4.096, 2.813, 0.387], [4.129, 5.468, 5.166], [1.967, 7.204, 2.416], [4.476, 9.232, 6.371], [6.264, 7.582, 5.509], [1.932, 3.303, 5.203], [7.531, 8.788, 9.094], [0.237, 5.213, 1.944], [6.343, 1.416, 2.509]], "Ta": [[4.617, 2.39, 2.407], [3.021, 9.671, 4.813], [3.349, 6.267, 3.446], [2.551, 1.454, 0.347], [7.597, 8.555, 0.369]]}}, "run_times": ["melt and quench on the learned potential PET-MAD-S 1.6 (with VASP's single points, to correct its pressure), 6 runs (100 atoms): 4,196 to 5,140 s each on 4 vCPUs (AMD EPYC, Intel Xeon).", "r²SCAN+rVV10 relaxation in VASP, 6 runs (100 atoms): 207 to 967 s each on 16 vCPUs (AMD EPYC, Intel Xeon).", "r²SCAN response to a field in VASP, 4 runs (100 atoms): 960 to 2,182 s each on 16 vCPUs (AMD EPYC, Intel Xeon).", "r²SCAN+rVV10 force constants in VASP, 4 runs (100 atoms): 386 to 837 s each on 16 vCPUs (AMD EPYC, Intel Xeon).", "r²SCAN+rVV10 elastic constants in VASP, 6 runs (100 atoms): 891 to 1,776 s each on 16 vCPUs (AMD EPYC, Intel Xeon).", "HSE06 levels in VASP, 4 runs (100 atoms): 145 to 392 s each on 16 vCPUs (Intel Xeon).", "r²SCAN optical spectrum in VASP, 4 runs (100 atoms): 601 to 1,005 s each on 16 vCPUs (AMD EPYC)."]}